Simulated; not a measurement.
{"formula": "CaCrSi4O10", "space_group": "P4/ncc", "property": "Bader charges", "method": {"name": "r²SCAN+U (U = 1 eV on Cr), with Bader's analysis of the density", "program": "our DFT code", "known_error": "In our tests on over 100 crystals, our DFT code's and VASP's mean charges of an element differed by 0.01 e in the median, and by about 0.3 e at most, in perchlorates, where our DFT code's match a calculation with all the electrons."}, "notes": ["Sites are numbered by element in the order of the structure's list, and are given only where an element's atoms differ by 0.05 e or more.", "A Bader charge is not an oxidation state: in a salt it's usually smaller, and in an alloy it also counts how the atoms share the space.", "Our own script averages the atoms' charges, and gives any maximum of the density on a bond between two like atoms of a non-metal or metalloid to those atoms.", "The remaining notes are on the crystal's structure and ground state.", "In our tests on oxides, the gap in r²SCAN with a U missed measured ones by 0.5 eV on average, and was about as often too wide as too narrow.", "r²SCAN+U can choose the wrong magnetic order, or give one to a crystal that really has none."], "caution": "The crystal's structure or ground state is in some doubt; see the notes after the results.", "values": {"mean_charges_e": {"Ca": 1.66, "Cr": 1.48, "Si": 3.35, "O": -1.65}, "charges_of_unlike_sites_e": {"O1": -1.71, "O2": -1.58, "O3": -1.7}, "mean_basin_volumes_Å3": {"Ca": 12.1, "Cr": 15.2, "Si": 2.7, "O": 16.8}}, "structure": {"origin_choice": 2, "cell": {"a": 7.389, "c": 15.155}, "sites": [["Ca", "4b", 0.75, 0.25, 0], ["Cr", "4c", 0.25, 0.25, 0.0795], ["Si", "16g", 0.0022, 0.0781, 0.3526], ["O", "8f", 0.5428, 0.4572, 0.25], ["O", "16g", 0.0004, 0.1457, 0.0815], ["O", "16g", 0.0004, 0.2043, 0.8729]], "relaxed_in": "r²SCAN+U (U = 1 eV on Cr)", "starting_structure": "a measured one from the Crystallography Open Database"}, "ground_state": {"method": "r²SCAN+U", "program": "our DFT code", "energy_above_hull_meV_per_atom": 24, "magnetic_order": "antiferromagnetic", "kind_of_order_is_decided_in_this_method": false}, "notes_on_the_results": {"notes": ["The remaining notes are on the crystal's structure and ground state.", "The lowest calculated mixture of competing phases rests on the fitted energy of Cr, with which that metal's compounds are usually off by 0.1 eV for each of its atoms, and seldom by over 0.3. Alloys and other metal-rich compounds of Cr are left out in r²SCAN+U, and one of them might lower the mixture.", "The magnetic order is undecided, since the lowest states are too close to rank with confidence.", "The gap depends on the order: in r²SCAN+U and on the same k-points, another state, with a net moment of 2.0 μB per formula unit, has a gap that is 0.14 eV narrower."]}, "run_times": {"this_property": ["Our DFT code, r²SCAN+U single point with Bader charges (64 atoms, 75 k-points, spin-polarised): 2.3 min on 16 vCPUs (Intel Xeon)."]}}